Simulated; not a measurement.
{"formula": "AgNi2Se3", "space_group": "P-3m1", "property": "relaxed structure and formation energy", "method": {"name": "r²SCAN", "program": "dft", "known_error": "On compounds other than oxides and halides in our tests, it missed measured formation enthalpies by 0.06 eV per atom and volumes by 1.6% on average. Its competing phases and elements may have used any of our builds. Put on one zero, their energies agreed within 0.13 meV per atom in nine of ten, but about one magnetic run in fifty ended in another state."}, "notes": ["A learned potential took the relaxation's first steps, and DFT finished it. No distortion of lower symmetry was looked for, except any that an order of spins or orbitals brings, so the crystal may be unstable against one.", "The hull is built from a list of measured and predicted phases of these elements, in the same method. Most of those were relaxed by a learned potential and then loosely by DFT, which in a few left the potential's cell as it was.", "In our tests the cohesive energies of 22 transition metals missed by 0.4 eV per atom on average, and a compound carries its elements' errors in proportion.", "A label such as Ni1 counts that element's sites, in the structure's order.", "The formation energy is relative to fcc Ag, ferromagnetic fcc Ni and trigonal Se.", "Our list of phases has no other structure of this formula, so none was compared.", "r²SCAN puts Cu's and Ag's filled d levels too high, so such a compound's gap is typically 0.6 to 1.1 eV too narrow, and can close."], "caution": "Some of these results are doubtful; see the notes after them.", "values": {"formation_energy_eV_per_atom": -0.281, "energy_above_hull_meV_per_atom": 27, "cohesive_energy_eV_per_atom": 3.57, "band_gap_eV": 0.0, "states_at_fermi_level_per_eV_per_atom": 0.09, "unenhanced_sommerfeld_coefficient_mJ_per_K2_per_mol_of_atoms": 0.22, "density_g_per_cm3": 6.96, "volume_Å3_per_atom": 18.38, "magnetic_order": "none", "dimensions_of_bonding": 3, "is_polar": false, "nearest_neighbours_Å": {"Ni–Se": 2.3, "Ag–Ni": 2.71}, "neighbours": {"Ag": "3 Ni at 2.71 Å and 3 Se at 2.93 Å [9 more Se at 3.55 to 3.56 Å]", "Ni1": "6 Se at 2.42 Å [NiSe₆ octahedron, angles 82 to 98°]", "Ni2": "4 Se at 2.30 Å and 2 Ag at 2.71 Å [NiSe₄ square, angles 87 to 93°]", "Se": "3 Ni (2 at 2.30 and 1 at 2.42 Å) and 1 Ag at 2.93 Å"}, "shortest_distances_of_other_pairs_Å": {"Ni–Ni": 3.51}, "lowest_mixture_of_other_formulas": [{"formula": "Ni3Se4", "space_group": "Fd-3m", "share_of_atoms": 0.778, "formation_energy_eV_per_atom": -0.368, "structure_is_from": "the Materials Project"}, {"formula": "Ag2Se", "space_group": "P2_12_12_1", "share_of_atoms": 0.167, "formation_energy_eV_per_atom": -0.132, "structure_is_from": "the Materials Project"}, {"formula": "Ag", "share_of_atoms": 0.056}], "energy_above_that_mixture_meV_per_atom": 27}, "structure": {"cell": {"a": 7.013, "c": 5.178}, "sites": [["Ag", "2d", "1/3", "2/3", 0.3479], ["Ni", "1a", 0, 0, 0], ["Ni", "3e", 0.5, 0, 0], ["Se", "6i", 0.1739, 0.8261, 0.7733]], "relaxed_in": "r²SCAN", "before_relaxation": {"source": "a calculated one from the Alexandria database", "space_group": "P-3m1", "cell": {"a": 7.116, "c": 5.153}, "sites": [["Ag", "2d", "1/3", "2/3", 0.352], ["Ni", "1a", 0, 0, 0], ["Ni", "3e", 0.5, 0, 0], ["Se", "6i", 0.1742, 0.8258, 0.7749]]}}, "notes_on_the_results": {"notes": ["The states at the Fermi level are averaged over about 0.1 eV. Its bands overlap so little that this average may be what gives it most of them, so they and the Sommerfeld coefficient are only rough.", "Through its 3 Se, Ag shares edges with 3 Ni, and corners with 3 Ni. Through its 6 Se, Ni1 shares edges with 6 Ni, and corners with 6 Ag. Through its 4 Se, Ni2 shares edges with 2 Ag and 2 Ni, and corners with 4 Ni (Ni–Se–Ni 99°).", "No lower state came from starting with parallel or opposed spins.", "It has no gap, as the valence and conduction bands overlap, by at least 0.16 eV."]}, "run_times": {"relaxation_and_ground_state": ["The learned potential PET-OMat, first guess at the structure, which DFT may not use (12 atoms): 14 s on 4 vCPUs (AMD EPYC).", "r²SCAN single point, 9 runs (12 atoms): from 7 s (243 k-points, light settings) to 19 s (243 k-points, spin-polarised, light settings) on 4 vCPUs (AMD EPYC), summing to 1.9 min.", "r²SCAN single point, 7 runs (spin-polarised, light settings): from 11 s (12 atoms, 243 k-points) to 42 s (24 atoms, 144 k-points) on 16 vCPUs (AMD EPYC), summing to 3.0 min.", "r²SCAN relaxation (12 atoms, 243 k-points, 6 steps): 11 s on 16 vCPUs (AMD EPYC).", "r²SCAN single point with band energies, 2 runs (12 atoms, 243 k-points): 15 s (bands at 142 k-points) and 25 s (bands at 451 k-points) on 16 vCPUs (AMD EPYC).", "r²SCAN single point with band energies (12 atoms, 243 k-points, bands at 30 k-points): 15 s on 4 vCPUs (AMD EPYC).", "Together these used 70 vCPU-minutes."]}}